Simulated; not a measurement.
{"formula": "Ti2Ni9Si", "space_group": "P4/mmm", "property": "Bader charges", "method": {"name": "r²SCAN, with Bader's analysis of the density", "program": "our DFT code", "known_error": "In our tests on over 100 crystals, our DFT code's and VASP's mean charges of an element differed by 0.01 e in the median, and by about 0.3 e at most, in perchlorates, where our DFT code's match a calculation with all the electrons."}, "notes": ["Sites are numbered by element in the order of the structure's list, and are given only where an element's atoms differ by 0.05 e or more.", "A Bader charge is not an oxidation state: in a salt it's usually smaller, and in an alloy it also counts how the atoms share the space.", "Our own script averages the atoms' charges, and gives any maximum of the density on a bond between two like atoms of a non-metal or metalloid to those atoms.", "Electrons between the atoms, as in an electride, count as an atom's unless the density has a maximum there."], "structure": {"cell": {"a": 3.548, "c": 10.534}, "sites": [["Ti", "2g", 0, 0, 0.3297], ["Ni", "1c", 0.5, 0.5, 0], ["Ni", "2e", 0, 0.5, 0.5], ["Ni", "2h", 0.5, 0.5, 0.3288], ["Ni", "4i", 0, 0.5, 0.1588], ["Si", "1a", 0, 0, 0]], "relaxed_in": "r²SCAN", "starting_structure": "a calculated one from the Alexandria database"}, "values": {"mean_charges_e": {"Ti": 1.46, "Ni": -0.37, "Si": 0.41}, "charges_of_unlike_sites_e": {"Ni1": -0.12, "Ni2": -0.48, "Ni3": -0.48, "Ni4": -0.32}, "mean_basin_volumes_Å3": {"Ti": 8.8, "Ni": 11.6, "Si": 11.0}}, "ground_state": {"method": "r²SCAN", "program": "our DFT code", "energy_above_hull_meV_per_atom": 5, "magnetic_order": "none"}, "run_times": {"this_property": ["Our DFT code, r²SCAN single point with Bader charges (12 atoms, 726 k-points): 47 s on 4 vCPUs (AMD EPYC)."]}}